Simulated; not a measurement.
{"formula": "SrF3", "space_group": "Cmcm", "property": "band gap and magnetic moments under pressure", "method": {"name": "r²SCAN, from cells of slightly less and more volume with the shape and atoms relaxed, at 0 K", "program": "dft", "known_error": "In our tests of r²SCAN on nine mostly stiff crystals without moments, the gap's dE/d ln V was on average 1.0 eV from the measured one and its dE/dP 7 meV per GPa, though a soft crystal's error per GPa can be many times that, and those tests say nothing of a magnet's slopes."}, "notes": ["The remaining notes are on the crystal's structure and ground state.", "Where the moments lie on non-metals, the gap in r²SCAN can be far narrower than a hybrid functional's.", "r²SCAN can choose the wrong magnetic order, or give one to a crystal that really has none."], "caution": "Some of these results are doubtful; see the notes after them.", "values": {"gap_slope_with_pressure_meV_per_GPa": 6.4, "gap_slope_with_log_volume_eV": -0.39, "least_direct_gap_slope_with_log_volume_eV": -0.09, "log_moment_slope_with_log_volume": 0.04, "hydrostatic_bulk_modulus_GPa": 61.2}, "structure": {"cell": {"a": 4.284, "b": 6.989, "c": 7.662}, "sites": [["Sr", "4c", 0, 0.2305, 0.25], ["F", "4c", 0, 0.5733, 0.25], ["F", "8f", 0, 0.122, 0.5675]], "relaxed_in": "r²SCAN", "starting_structure": "a guess, made by putting other elements into another crystal's structure, and relaxing or resizing it with learned potentials"}, "ground_state": {"method": "r²SCAN", "program": "dft", "energy_above_hull_meV_per_atom": 58, "band_gap_eV": 1.65, "magnetic_order": "ferromagnetic", "kind_of_order_is_decided_in_this_method": false}, "notes_on_the_results": {"notes": ["With 2% less and more volume (steps of 0.02 in ln V), and the shape and atoms relaxed, in the same magnetic order, the pressure changes by +1.29 and −1.16 GPa, which is a bulk modulus of 61.2 GPa. Each 1% of volume changes a by 0.36%, b by 0.08% and c by 0.56%.", "The r²SCAN gap changes by +9 meV when squeezed and by −7 meV when stretched, so dE/d ln V is −0.39 eV and dE/dP is 6.4 meV per GPa.", "The least direct gap changes by +2 meV when squeezed and by −1 meV when stretched, so its dE/d ln V is −0.09 eV and its dE/dP is 1.5 meV per GPa.", "The integral of the spin density's size, which is 0.28 μB per atom, changes by −0.07% when squeezed and by +0.07% when stretched, so d ln m/d ln V is 0.04. The net moment doesn't change.", "A slope of under 1 eV in the volume is within the method's error, so even its sign is unsure.", "The remaining notes are on the crystal's structure and ground state.", "The crystal's relaxation began in space group Pnma with 16 atoms in the primitive cell, and ended within 0.03 Å of the higher symmetry of space group Cmcm.", "Another structure of this formula, one from the Materials Project in space group P2_1/m, lies 10 meV per atom below the crystal.", "The magnetic order is undecided, since the lowest states are too close to rank with confidence."]}, "run_times": {"this_property": ["r²SCAN relaxation in a fixed cell, 9 runs (32 atoms, 90 k-points, spin-polarised): from 30 s (2 steps) to 3.8 min (4 steps) on 16 vCPUs (Intel Xeon), summing to 12 min.", "r²SCAN single point, 2 runs (8 atoms, 360 k-points, spin-polarised): 20 to 24 s each on 4 vCPUs (Intel Xeon).", "r²SCAN single point with band energies, 3 runs (8 atoms, 360 k-points, spin-polarised): from 28 s (bands at 100 k-points) to 31 s (bands at 99 k-points) on 4 vCPUs (Intel Xeon), summing to 87 s.", "Together these used 3.5 vCPU-hours."]}}